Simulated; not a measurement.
{"formula": "Y2SnSe4", "space_group": "Fd-3m", "property": "refractive index and optical absorption", "method": {"name": "r²SCAN+rVV10 by independent particles, moved to HSE06's gap, without excitons, local fields, phonons or spin–orbit coupling", "program": "dft", "known_error": "In our tests on 54 crystals with direct gaps over 1.2 eV, it missed the refractive index measured below the gap by 3% on average, while Abbe numbers were about a quarter too high, and absorption near the edge was often only half the measured."}, "notes": ["The onsets share the error of HSE06's gap. In our tests on 150 semiconductors to which it gave 1 to 4 eV, HSE06 missed the measured gap by 0.3 eV on average, and was up to about 1 eV too narrow in ionic ones.", "Coordinates of k are in the reciprocal axes of the conventional cell.", "The remaining notes are on the crystal's structure and ground state.", "The gap in r²SCAN+rVV10 is typically 20 to 30% too narrow, by our tests."], "caution": "Some of these results are doubtful; see the notes after them.", "structure": {"origin_choice": 2, "cell": {"a": 11.976}, "sites": [["Y", "16c", 0, 0, 0], ["Sn", "8b", 0.375, 0.375, 0.375], ["Se", "32e", 0.2386, 0.2386, 0.2386]], "relaxed_in": "r²SCAN+rVV10", "starting_structure": "a calculated one from the Open Quantum Materials Database"}, "values": {"refractive_index_at_long_wavelengths": 2.89, "electronic_permittivity": 8.36, "refractive_index_at_589_nm": 2.79, "abbe_number": null, "onset_of_direct_absorption_at_1_per_μm_eV": 1.75, "onset_above_band_gap_eV": 0.01, "onset_of_direct_absorption_at_10_per_μm_eV": 1.77, "direct_absorption_at_589_nm_per_μm": 28, "efficiency_of_an_ideal_solar_cell_0.5_μm_thick_by_direct_absorption_percent": 28.0}, "ground_state": {"method": "r²SCAN+rVV10", "program": "dft", "energy_above_hull_meV_per_atom": 84, "magnetic_order": "none"}, "notes_on_the_results": {"notes": ["Every transition is moved up by 0.32 eV, which makes the least direct gap 1.75 eV, as in HSE06. That is also its band gap, to within 0.02 eV.", "The transition across r²SCAN+rVV10's least direct gap, at a point near k = (1, 0.24, 0.24), is allowed: its Kane energy 2|p|²/m is 1.61 eV, as a mean over polarisations.", "Up to 9 eV, the mean ε₂, smoothed by 0.1 eV, has 5 peaks, of which the lowest in energy and the most prominent are 9.6 at 1.9 eV, 8.0 at 3.9 eV, 9.7 at 5.2 eV and 8.0 at 6.9 eV.", "Light of 589 nm lies above the direct gap, so the index there is the real part of a complex one, which we haven't tested and which can change fast with the wavelength. The index doesn't rise from 656 nm to 486, where it is 3.88 and 2.62, so it has no Abbe number.", "Sunlight (AM1.5G) offers 21.4 mA/cm² above the band gap of 1.74 eV, of which a film 500 nm thick on a mirror, with no reflection at its front, absorbs 21.1. With only the radiative loss of a perfect absorber with that gap, a film's efficiency would be 28.0%.", "Spin–orbit coupling, which is left out, narrows the least direct gap by 0.09 eV, and may move the onsets by as much."]}, "run_times": {"this_property": ["HSE06 single point with band energies (14 atoms, 4×4×4 k-mesh, bands at 2 k-points): 59 s on 16 vCPUs (AMD EPYC).", "r²SCAN+rVV10 single point with independent-particle optics (14 atoms, 4×4×4 k-mesh, 195 bands, k·p interpolation between the k-points): 59 s on 4 vCPUs (Intel Xeon).", "r²SCAN+rVV10 single point with independent-particle optics (14 atoms, 4×4×4 k-mesh, 1 k-point for the optics, 43 empty bands): 40 s on 4 vCPUs (Intel Xeon).", "Together these used 22 vCPU-minutes."]}}